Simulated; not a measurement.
{"material": "amorphous Zr₀.₉Ga₀.₁O₁.₉₅ on GaN", "family": "amorphous insulators on GaN and silicon carbide", "design": {"channel": "GaN", "host": "Zr", "guest": "Ga", "share": 0.1, "nitrogen": 0}, "what": "one periodic stack of amorphous Zr₀.₉Ga₀.₁O₁.₉₅ and GaN(0001), with two interfaces", "formula": "Ga124Zr33H18N120O81", "method": "Quenched from the melt with the learned potential PET-MAD, and partly relaxed in r²SCAN with the channel's inner planes held. The barriers use this stack's line-up, HSE06 edges for the channel, and dielectric-dependent PBE0 edges for the vibrating glass. The channel is two mirrored halves, whose backs are capped with hydrogen and face each other across a gap.", "check_against_measurements": {"summary": "Barriers for holes were compared with 18 photoemission values from three groups, mostly of simple oxides on GaN. A change of insulator within one group's values was 0.63 eV off, against 1.03 eV for predicting no change, but among the metal oxides alone it was hardly better than predicting no change. Barriers for electrons failed the same check (1.6 eV off, no better than no change), and oxynitrides, the interface's own dipole and the other properties are unchecked.", "properties": {"barrier for holes": {"bar": "missed, with an error in a change of 0.63 eV, where 0.5 was allowed and predicting no change gives 1.03", "least_change_taken_as_resolved": "0.65 eV"}}, "failed": {"barrier for electrons": "an error in a change of 1.63 eV, against a bar of 0.50 and 1.60 for predicting no change"}}, "known_limit": "Against 12 measured cases on GaN and SiC, ten of this method's conduction edges were within about 0.8 eV, as often high as low. MgO's was about 3 eV too low, and that of an oxide of Al and Ti 1.5 eV too high. So a change in the barrier for electrons between insulators was no better than predicting none.", "caveats": ["By our own rule, a cell is partly crystallised if its cations' strongest Bragg peak is over half a perfect crystal's. Glassy ones have 0.15 to 0.4 of it, and some lie between.", "The hybrid's gaps of these glasses can miss those of real films by about 2 eV either way. Silica's is 9.9 eV against a measured 8.9 (Afanas'ev and Stesmans, 2000), and MgO's barriers on GaN are 2.3 eV for holes and 0.1 for electrons, against a measured 1.2 and 2.8 (Supardan and colleagues, 2019)."], "against_photoemission": "This very pair wasn't compared. In the check's ZrO₂ on GaN, the insulator's conduction edge over the channel's valence edge is 0.32 eV below one group's measured value, and the barrier for holes is 0.75 eV above one group's measured value. This design may miss by another amount.", "quench_ps": 13.8, "partly_crystallised": false, "strongest_bragg_peak_of_the_cations": 0.253, "barriers_ev": {"electrons": 1.312, "holes": 1.179}, "r2scan_gap_at_one_k_point_ev": 2.238, "largest_force_left_ev_angstrom": 0.047, "structure_from_learned_potential": {"lattice_angstrom": [[9.567, 5.524, 0.0], [-9.567, 5.524, 0.0], [0.0, 0.0, 44.868]], "sites_fractional": [["Ga", 0.0, 0.5009, 0.623], ["Ga", 0.1687, 0.8366, 0.6276], ["Ga", 0.0021, 0.0019, 0.6235], ["Ga", 0.1669, 0.3318, 0.6233], ["Ga", 0.3347, 0.6656, 0.6261], ["Ga", 0.3371, 0.1681, 0.6264], ["Ga", 0.4954, 0.4992, 0.6256], ["Ga", 0.67, 0.8341, 0.6273], ["Ga", 0.4995, 0.9986, 0.627], ["Ga", 0.6656, 0.3351, 0.6242], ["Ga", 0.8342, 0.668, 0.625], ["Ga", 0.8344, 0.1693, 0.6226], ["N", 0.1698, 0.6701, 0.6121], ["N", 0.3343, 0.9996, 0.6119], ["N", 0.1712, 0.1666, 0.6106], ["N", 0.3321, 0.5005, 0.6104], ["N", 0.5026, 0.8334, 0.6123], ["N", 0.5, 0.3353, 0.6109], ["N", 0.6648, 0.6659, 0.612], ["N", 0.8319, 0.0001, 0.6106], ["N", 0.6639, 0.166, 0.6115], ["N", 0.832, 0.5011, 0.6101], ["N", 0.003, 0.8343, 0.611], ["N", 0.0019, 0.3354, 0.6094], ["Ga", 0.1679, 0.6681, 0.568], ["Ga", 0.3333, 0.9997, 0.5682], ["Ga", 0.1678, 0.1665, 0.5672], ["Ga", 0.3336, 0.5006, 0.5673], ["Ga", 0.5008, 0.8336, 0.5684], ["Ga", 0.4996, 0.3335, 0.5675], ["Ga", 0.6663, 0.6667, 0.5681], ["Ga", 0.8325, 0.9991, 0.5672], ["Ga", 0.6654, 0.1661, 0.5675], ["Ga", 0.8328, 0.5003, 0.567], ["Ga", 0.001, 0.8332, 0.5676], ["Ga", 0.0005, 0.3338, 0.5665], ["N", 0.0, 0.5, 0.5532], ["N", 0.1667, 0.8333, 0.5532], ["N", 0.0, 0.0, 0.5532], ["N", 0.1667, 0.3333, 0.5532], ["N", 0.3333, 0.6667, 0.5532], ["N", 0.3333, 0.1667, 0.5532], ["N", 0.5, 0.5, 0.5532], ["N", 0.6667, 0.8333, 0.5532], ["N", 0.5, 0.0, 0.5532], ["N", 0.6667, 0.3333, 0.5532], ["N", 0.8333, 0.6667, 0.5532], ["N", 0.8333, 0.1667, 0.5532], ["Ga", 0.0, 0.5, 0.5096], ["Ga", 0.1667, 0.8333, 0.5096], ["Ga", 0.0, 0.0, 0.5096], ["Ga", 0.1667, 0.3333, 0.5096], ["Ga", 0.3333, 0.6667, 0.5096], ["Ga", 0.3333, 0.1667, 0.5096], ["Ga", 0.5, 0.5, 0.5096], ["Ga", 0.6667, 0.8333, 0.5096], ["Ga", 0.5, 0.0, 0.5096], ["Ga", 0.6667, 0.3333, 0.5096], ["Ga", 0.8333, 0.6667, 0.5096], ["Ga", 0.8333, 0.1667, 0.5096], ["N", 0.1667, 0.6667, 0.4953], ["N", 0.3333, 1.0, 0.4953], ["N", 0.1667, 0.1667, 0.4953], ["N", 0.3333, 0.5, 0.4953], ["N", 0.5, 0.8333, 0.4953], ["N", 0.5, 0.3333, 0.4953], ["N", 0.6667, 0.6667, 0.4953], ["N", 0.8333, 1.0, 0.4953], ["N", 0.6667, 0.1667, 0.4953], ["N", 0.8333, 0.5, 0.4953], ["N", 0.0, 0.8333, 0.4953], ["N", 1.0, 0.3333, 0.4953], ["Ga", 0.1667, 0.6667, 0.4517], ["Ga", 0.3333, 1.0, 0.4517], ["Ga", 0.1667, 0.1667, 0.4517], ["Ga", 0.3333, 0.5, 0.4517], ["Ga", 0.5, 0.8333, 0.4517], ["Ga", 0.5, 0.3333, 0.4517], ["Ga", 0.6667, 0.6667, 0.4517], ["Ga", 0.8333, 1.0, 0.4517], ["Ga", 0.6667, 0.1667, 0.4517], ["Ga", 0.8333, 0.5, 0.4517], ["Ga", 0.0, 0.8333, 0.4517], ["Ga", 1.0, 0.3333, 0.4517], ["N", 0.0, 0.5, 0.4374], ["N", 0.1667, 0.8333, 0.4374], ["N", 0.0, 0.0, 0.4374], ["N", 0.1667, 0.3333, 0.4374], ["N", 0.3333, 0.6667, 0.4374], ["N", 0.3333, 0.1667, 0.4374], ["N", 0.5, 0.5, 0.4374], ["N", 0.6667, 0.8333, 0.4374], ["N", 0.5, 0.0, 0.4374], ["N", 0.6667, 0.3333, 0.4374], ["N", 0.8333, 0.6667, 0.4374], ["N", 0.8333, 0.1667, 0.4374], ["Ga", 0.0, 0.5, 0.3938], ["Ga", 0.1667, 0.8333, 0.3938], ["Ga", 0.0, 0.0, 0.3938], ["Ga", 0.1667, 0.3333, 0.3938], ["Ga", 0.3333, 0.6667, 0.3938], ["Ga", 0.3333, 0.1667, 0.3938], ["Ga", 0.5, 0.5, 0.3938], ["Ga", 0.6667, 0.8333, 0.3938], ["Ga", 0.5, 0.0, 0.3938], ["Ga", 0.6667, 0.3333, 0.3938], ["Ga", 0.8333, 0.6667, 0.3938], ["Ga", 0.8333, 0.1667, 0.3938], ["N", 0.1667, 0.6667, 0.3795], ["N", 0.3333, 1.0, 0.3795], ["N", 0.1667, 0.1667, 0.3795], ["N", 0.3333, 0.5, 0.3795], ["N", 0.5, 0.8333, 0.3795], ["N", 0.5, 0.3333, 0.3795], ["N", 0.6667, 0.6667, 0.3795], ["N", 0.8333, 1.0, 0.3795], ["N", 0.6667, 0.1667, 0.3795], ["N", 0.8333, 0.5, 0.3795], ["N", 0.0, 0.8333, 0.3795], ["N", 1.0, 0.3333, 0.3795], ["H", 0.3333, 1.0, 0.3568], ["H", 0.1667, 0.1667, 0.3568], ["H", 0.3333, 0.5, 0.3568], ["H", 0.5, 0.8333, 0.3568], ["H", 0.6667, 0.6667, 0.3568], ["H", 0.6667, 0.1667, 0.3568], ["H", 0.8333, 0.5, 0.3568], ["H", 0.0, 0.8333, 0.3568], ["H", 1.0, 0.3333, 0.3568], ["Ga", 0.9998, 0.5006, 0.0034], ["Ga", 0.1672, 0.8349, 0.9999], ["Ga", 0.001, 1.0, 0.9989], ["Ga", 0.1707, 0.3361, 0.999], ["Ga", 0.3329, 0.6695, 0.0007], ["Ga", 0.3314, 0.1648, 0.9987], ["Ga", 0.5003, 0.5056, 0.9992], ["Ga", 0.6683, 0.8374, 0.0], ["Ga", 0.5047, 0.0044, 0.9988], ["Ga", 0.667, 0.3375, 0.9985], ["Ga", 0.8334, 0.6676, 0.9999], ["Ga", 0.8402, 0.1719, 0.999], ["N", 0.1674, 0.6699, 0.0149], ["N", 0.3349, 0.0005, 0.0137], ["N", 0.1668, 0.1666, 0.0132], ["N", 0.3351, 0.5031, 0.0144], ["N", 0.5023, 0.8379, 0.0142], ["N", 0.4974, 0.335, 0.0127], ["N", 0.6685, 0.6703, 0.014], ["N", 0.8359, 0.0024, 0.0137], ["N", 0.6727, 0.1732, 0.0132], ["N", 0.8309, 0.5006, 0.0147], ["N", 0.9995, 0.8341, 0.0141], ["N", 0.004, 0.3351, 0.015], ["Ga", 0.1674, 0.6678, 0.0582], ["Ga", 0.3338, 0.0001, 0.0574], ["Ga", 0.1668, 0.1667, 0.0572], ["Ga", 0.3336, 0.5001, 0.0576], ["Ga", 0.5006, 0.8344, 0.0576], ["Ga", 0.4995, 0.3335, 0.057], ["Ga", 0.6669, 0.6672, 0.0576], ["Ga", 0.8339, 0.0004, 0.0574], ["Ga", 0.668, 0.1679, 0.0571], ["Ga", 0.8321, 0.4997, 0.0581], ["Ga", 0.9999, 0.8335, 0.0576], ["Ga", 0.0006, 0.3327, 0.0581], ["N", 0.0, 0.5, 0.0721], ["N", 0.1667, 0.8333, 0.0721], ["N", 0.0, 0.0, 0.0721], ["N", 0.1667, 0.3333, 0.0721], ["N", 0.3333, 0.6667, 0.0721], ["N", 0.3333, 0.1667, 0.0721], ["N", 0.5, 0.5, 0.0721], ["N", 0.6667, 0.8333, 0.0721], ["N", 0.5, 0.0, 0.0721], ["N", 0.6667, 0.3333, 0.0721], ["N", 0.8333, 0.6667, 0.0721], ["N", 0.8333, 0.1667, 0.0721], ["Ga", 0.0, 0.5, 0.1158], ["Ga", 0.1667, 0.8333, 0.1158], ["Ga", 0.0, 0.0, 0.1158], ["Ga", 0.1667, 0.3333, 0.1158], ["Ga", 0.3333, 0.6667, 0.1158], ["Ga", 0.3333, 0.1667, 0.1158], ["Ga", 0.5, 0.5, 0.1158], ["Ga", 0.6667, 0.8333, 0.1158], ["Ga", 0.5, 0.0, 0.1158], ["Ga", 0.6667, 0.3333, 0.1158], ["Ga", 0.8333, 0.6667, 0.1158], ["Ga", 0.8333, 0.1667, 0.1158], ["N", 0.1667, 0.6667, 0.13], ["N", 0.3333, 1.0, 0.13], ["N", 0.1667, 0.1667, 0.13], ["N", 0.3333, 0.5, 0.13], ["N", 0.5, 0.8333, 0.13], ["N", 0.5, 0.3333, 0.13], ["N", 0.6667, 0.6667, 0.13], ["N", 0.8333, 1.0, 0.13], ["N", 0.6667, 0.1667, 0.13], ["N", 0.8333, 0.5, 0.13], ["N", 0.0, 0.8333, 0.13], ["N", 1.0, 0.3333, 0.13], ["Ga", 0.1667, 0.6667, 0.1737], ["Ga", 0.3333, 1.0, 0.1737], ["Ga", 0.1667, 0.1667, 0.1737], ["Ga", 0.3333, 0.5, 0.1737], ["Ga", 0.5, 0.8333, 0.1737], ["Ga", 0.5, 0.3333, 0.1737], ["Ga", 0.6667, 0.6667, 0.1737], ["Ga", 0.8333, 1.0, 0.1737], ["Ga", 0.6667, 0.1667, 0.1737], ["Ga", 0.8333, 0.5, 0.1737], ["Ga", 0.0, 0.8333, 0.1737], ["Ga", 1.0, 0.3333, 0.1737], ["N", 0.0, 0.5, 0.1879], ["N", 0.1667, 0.8333, 0.1879], ["N", 0.0, 0.0, 0.1879], ["N", 0.1667, 0.3333, 0.1879], ["N", 0.3333, 0.6667, 0.1879], ["N", 0.3333, 0.1667, 0.1879], ["N", 0.5, 0.5, 0.1879], ["N", 0.6667, 0.8333, 0.1879], ["N", 0.5, 0.0, 0.1879], ["N", 0.6667, 0.3333, 0.1879], ["N", 0.8333, 0.6667, 0.1879], ["N", 0.8333, 0.1667, 0.1879], ["Ga", 0.0, 0.5, 0.2315], ["Ga", 0.1667, 0.8333, 0.2315], ["Ga", 0.0, 0.0, 0.2315], ["Ga", 0.1667, 0.3333, 0.2315], ["Ga", 0.3333, 0.6667, 0.2315], ["Ga", 0.3333, 0.1667, 0.2315], ["Ga", 0.5, 0.5, 0.2315], ["Ga", 0.6667, 0.8333, 0.2315], ["Ga", 0.5, 0.0, 0.2315], ["Ga", 0.6667, 0.3333, 0.2315], ["Ga", 0.8333, 0.6667, 0.2315], ["Ga", 0.8333, 0.1667, 0.2315], ["N", 0.1667, 0.6667, 0.2458], ["N", 0.3333, 1.0, 0.2458], ["N", 0.1667, 0.1667, 0.2458], ["N", 0.3333, 0.5, 0.2458], ["N", 0.5, 0.8333, 0.2458], ["N", 0.5, 0.3333, 0.2458], ["N", 0.6667, 0.6667, 0.2458], ["N", 0.8333, 1.0, 0.2458], ["N", 0.6667, 0.1667, 0.2458], ["N", 0.8333, 0.5, 0.2458], ["N", 0.0, 0.8333, 0.2458], ["N", 1.0, 0.3333, 0.2458], ["H", 0.3333, 1.0, 0.2685], ["H", 0.1667, 0.1667, 0.2685], ["H", 0.3333, 0.5, 0.2685], ["H", 0.5, 0.8333, 0.2685], ["H", 0.6667, 0.6667, 0.2685], ["H", 0.6667, 0.1667, 0.2685], ["H", 0.8333, 0.5, 0.2685], ["H", 0.0, 0.8333, 0.2685], ["H", 1.0, 0.3333, 0.2685], ["O", 0.8509, 0.2005, 0.6637], ["O", 0.3528, 0.6527, 0.6674], ["O", 0.8713, 0.3175, 0.9119], ["Zr", 0.0069, 0.1531, 0.874], ["O", 0.59, 0.7259, 0.8351], ["Zr", 0.1218, 0.1617, 0.8053], ["O", 0.8367, 0.8012, 0.8588], ["O", 0.3355, 0.004, 0.9076], ["Zr", 0.4909, 0.6983, 0.9343], ["O", 0.81, 0.1921, 0.7726], ["O", 0.3183, 0.1351, 0.957], ["O", 0.6756, 0.856, 0.9579], ["Zr", 0.7999, 0.1375, 0.8174], ["O", 0.6093, 0.5575, 0.7878], ["Zr", 0.3452, 0.0209, 0.6969], ["O", 0.901, 0.4595, 0.7866], ["Zr", 0.476, 0.8195, 0.816], ["O", 0.8767, 0.2262, 0.8588], ["Zr", 0.8024, 0.0205, 0.7512], ["O", 0.2686, 0.52, 0.833], ["Zr", 0.012, 0.6633, 0.6934], ["O", 0.0126, 0.0982, 0.7648], ["O", 0.9168, 0.0402, 0.8325], ["O", 0.4062, 0.6381, 0.7231], ["O", 0.184, 0.2137, 0.8483], ["O", 0.3475, 0.6853, 0.9602], ["O", 0.143, 0.5102, 0.7657], ["Zr", 0.54, 0.3827, 0.6951], ["O", 0.3898, 0.8837, 0.7216], ["O", 0.8821, 0.176, 0.9584], ["O", 0.1081, 0.8078, 0.8452], ["O", 0.221, 0.0527, 0.7279], ["O", 0.9771, 0.501, 0.6636], ["O", 0.689, 0.2435, 0.8246], ["Zr", 0.2695, 0.722, 0.754], ["Zr", 0.2116, 0.8941, 0.8092], ["Zr", 0.0009, 0.6552, 0.9346], ["O", 0.3046, 0.3405, 0.7858], ["O", 0.3731, 0.5521, 0.898], ["O", 0.6726, 0.3435, 0.6663], ["Zr", 0.371, 0.2306, 0.7554], ["O", 0.9919, 0.9861, 0.9565], ["Zr", 0.4324, 0.5039, 0.8139], ["O", 0.2459, 0.7214, 0.8023], ["O", 0.7606, 0.4752, 0.8498], ["O", 0.1416, 0.6445, 0.7192], ["Zr", 0.5978, 0.6711, 0.7503], ["Zr", 0.9488, 0.3682, 0.7471], ["O", 0.526, 0.5506, 0.9581], ["Zr", 0.0922, 0.4982, 0.8105], ["O", 0.4909, 0.2074, 0.7207], ["Zr", 0.8175, 0.8264, 0.8124], ["O", 0.3538, 0.7749, 0.8571], ["O", 0.986, 0.0098, 0.6638], ["Zr", 0.9242, 0.6805, 0.8627], ["Ga", 0.8405, 0.0049, 0.9428], ["O", 0.4527, 0.4139, 0.8491], ["O", 0.8446, 0.0002, 0.9005], ["Zr", 0.4981, 0.1696, 0.9339], ["Zr", 0.293, 0.4663, 0.696], ["O", 0.5443, 0.2873, 0.7838], ["Zr", 0.7339, 0.4581, 0.8054], ["Zr", 0.3302, 0.3495, 0.8855], ["O", 0.1254, 0.5893, 0.9125], ["Zr", 0.9878, 0.1732, 0.6913], ["O", 0.4849, 0.3494, 0.91], ["Zr", 0.6771, 0.8311, 0.8767], ["O", 0.1727, 0.8406, 0.6701], ["O", 0.8423, 0.1805, 0.7193], ["O", 0.2679, 0.0933, 0.7887], ["O", 0.8064, 0.8158, 0.7636], ["O", 0.1512, 0.8225, 0.7641], ["O", 0.1583, 0.3188, 0.6642], ["O", 0.8631, 0.4414, 0.7168], ["O", 0.8297, 0.6424, 0.9583], ["O", 0.6404, 0.3511, 0.957], ["Ga", 0.8581, 0.8449, 0.6857], ["O", 0.1377, 0.8273, 0.9587], ["O", 0.0329, 0.8083, 0.9039], ["O", 0.371, 0.1686, 0.6668], ["O", 0.3859, 0.0382, 0.8396], ["O", 0.5976, 0.1728, 0.8916], ["O", 0.9156, 0.9885, 0.7159], ["O", 0.8586, 0.6674, 0.8136], ["O", 0.1785, 0.352, 0.9585], ["O", 0.0324, 0.5301, 0.8523], ["O", 0.453, 0.9644, 0.7905], ["O", 0.0246, 0.2899, 0.8076], ["Zr", 0.6589, 0.5212, 0.9301], ["O", 0.9525, 0.7814, 0.7164], ["Zr", 0.4532, 0.9731, 0.8768], ["Zr", 0.7845, 0.3299, 0.8761], ["O", 0.5253, 0.0449, 0.959], ["O", 0.6295, 0.5541, 0.7211], ["O", 0.6183, 0.9763, 0.8472], ["O", 0.6369, 0.8602, 0.7293], ["O", 0.995, 0.4984, 0.9624], ["Zr", 0.0462, 0.3825, 0.935], ["Ga", 0.509, 0.1374, 0.8086], ["Ga", 0.8265, 0.3395, 0.682], ["O", 0.6808, 0.8345, 0.6696], ["O", 0.4854, 0.9741, 0.6685], ["O", 0.3606, 0.3536, 0.7201], ["O", 0.1593, 0.144, 0.9028], ["O", 0.1006, 0.3546, 0.7167], ["O", 0.5331, 0.8539, 0.9025], ["Zr", 0.0366, 0.9201, 0.7511], ["O", 0.6518, 0.683, 0.9064], ["O", 0.4509, 0.6816, 0.7815], ["O", 0.46, 0.468, 0.6665], ["O", 0.7076, 0.9411, 0.7947], ["Zr", 0.1543, 0.9905, 0.9284], ["Zr", 0.221, 0.5809, 0.8754], ["Zr", 0.4992, 0.8191, 0.6941], ["O", 0.8511, 0.6895, 0.6658], ["O", 0.8301, 0.5412, 0.903], ["O", 0.0305, 0.9291, 0.8006], ["O", 0.1267, 0.3566, 0.8901]]}, "structure_after_r2scan": {"lattice_angstrom": [[9.567, 5.524, 0.0], [-9.567, 5.524, 0.0], [0.0, 0.0, 44.868]], "sites_fractional": [["Ga", 0.9996, 0.5002, 0.6229], ["Ga", 0.1682, 0.836, 0.6276], ["Ga", 0.0014, 0.001, 0.6237], ["Ga", 0.1655, 0.3304, 0.6239], ["Ga", 0.3339, 0.6641, 0.6265], ["Ga", 0.3368, 0.1671, 0.6269], ["Ga", 0.4939, 0.4976, 0.6261], ["Ga", 0.6691, 0.8329, 0.6274], ["Ga", 0.499, 0.9971, 0.6274], ["Ga", 0.6651, 0.3347, 0.6243], ["Ga", 0.8336, 0.6669, 0.6251], ["Ga", 0.8336, 0.1682, 0.6233], ["N", 0.1695, 0.6696, 0.6122], ["N", 0.3343, 0.9991, 0.6121], ["N", 0.1709, 0.166, 0.6109], ["N", 0.3308, 0.4989, 0.6107], ["N", 0.5017, 0.832, 0.6124], ["N", 0.4993, 0.3344, 0.6111], ["N", 0.6638, 0.6646, 0.6122], ["N", 0.8314, 0.9998, 0.6108], ["N", 0.6635, 0.1654, 0.6117], ["N", 0.8316, 0.5004, 0.6101], ["N", 0.0025, 0.8337, 0.611], ["N", 0.0007, 0.3341, 0.6097], ["Ga", 0.168, 0.6682, 0.5681], ["Ga", 0.3333, 0.9997, 0.5683], ["Ga", 0.1679, 0.1666, 0.5675], ["Ga", 0.3333, 0.5003, 0.5675], ["Ga", 0.5006, 0.8334, 0.5684], ["Ga", 0.4995, 0.3335, 0.5677], ["Ga", 0.666, 0.6664, 0.5682], ["Ga", 0.8324, 0.9993, 0.5674], ["Ga", 0.6654, 0.166, 0.5677], ["Ga", 0.8327, 0.5003, 0.567], ["Ga", 0.001, 0.8332, 0.5676], ["Ga", 0.0005, 0.3335, 0.5667], ["N", 0.0, 0.5, 0.5532], ["N", 0.1667, 0.8333, 0.5532], ["N", 0.0, 0.0, 0.5532], ["N", 0.1667, 0.3333, 0.5532], ["N", 0.3333, 0.6667, 0.5532], ["N", 0.3333, 0.1667, 0.5532], ["N", 0.5, 0.5, 0.5532], ["N", 0.6667, 0.8333, 0.5532], ["N", 0.5, 0.0, 0.5532], ["N", 0.6667, 0.3333, 0.5532], ["N", 0.8333, 0.6667, 0.5532], ["N", 0.8333, 0.1667, 0.5532], ["Ga", 0.0, 0.5, 0.5096], ["Ga", 0.1667, 0.8333, 0.5096], ["Ga", 0.0, 0.0, 0.5096], ["Ga", 0.1667, 0.3333, 0.5096], ["Ga", 0.3333, 0.6667, 0.5096], ["Ga", 0.3333, 0.1667, 0.5096], ["Ga", 0.5, 0.5, 0.5096], ["Ga", 0.6667, 0.8333, 0.5096], ["Ga", 0.5, 0.0, 0.5096], ["Ga", 0.6667, 0.3333, 0.5096], ["Ga", 0.8333, 0.6667, 0.5096], ["Ga", 0.8333, 0.1667, 0.5096], ["N", 0.1667, 0.6667, 0.4953], ["N", 0.3333, 1.0, 0.4953], ["N", 0.1667, 0.1667, 0.4953], ["N", 0.3333, 0.5, 0.4953], ["N", 0.5, 0.8333, 0.4953], ["N", 0.5, 0.3333, 0.4953], ["N", 0.6667, 0.6667, 0.4953], ["N", 0.8333, 1.0, 0.4953], ["N", 0.6667, 0.1667, 0.4953], ["N", 0.8333, 0.5, 0.4953], ["N", 0.0, 0.8333, 0.4953], ["N", 1.0, 0.3333, 0.4953], ["Ga", 0.1667, 0.6667, 0.4517], ["Ga", 0.3333, 1.0, 0.4517], ["Ga", 0.1667, 0.1667, 0.4517], ["Ga", 0.3333, 0.5, 0.4517], ["Ga", 0.5, 0.8333, 0.4517], ["Ga", 0.5, 0.3333, 0.4517], ["Ga", 0.6667, 0.6667, 0.4517], ["Ga", 0.8333, 1.0, 0.4517], ["Ga", 0.6667, 0.1667, 0.4517], ["Ga", 0.8333, 0.5, 0.4517], ["Ga", 0.0, 0.8333, 0.4517], ["Ga", 1.0, 0.3333, 0.4517], ["N", 0.0, 0.5, 0.4374], ["N", 0.1667, 0.8333, 0.4374], ["N", 0.0, 0.0, 0.4374], ["N", 0.1667, 0.3333, 0.4374], ["N", 0.3333, 0.6667, 0.4374], ["N", 0.3333, 0.1667, 0.4374], ["N", 0.5, 0.5, 0.4374], ["N", 0.6667, 0.8333, 0.4374], ["N", 0.5, 0.0, 0.4374], ["N", 0.6667, 0.3333, 0.4374], ["N", 0.8333, 0.6667, 0.4374], ["N", 0.8333, 0.1667, 0.4374], ["Ga", 0.0, 0.5, 0.3938], ["Ga", 0.1667, 0.8333, 0.3938], ["Ga", 0.0, 0.0, 0.3938], ["Ga", 0.1667, 0.3333, 0.3938], ["Ga", 0.3333, 0.6667, 0.3938], ["Ga", 0.3333, 0.1667, 0.3938], ["Ga", 0.5, 0.5, 0.3938], ["Ga", 0.6667, 0.8333, 0.3938], ["Ga", 0.5, 0.0, 0.3938], ["Ga", 0.6667, 0.3333, 0.3938], ["Ga", 0.8333, 0.6667, 0.3938], ["Ga", 0.8333, 0.1667, 0.3938], ["N", 0.1667, 0.6667, 0.3795], ["N", 0.3333, 1.0, 0.3795], ["N", 0.1667, 0.1667, 0.3795], ["N", 0.3333, 0.5, 0.3795], ["N", 0.5, 0.8333, 0.3795], ["N", 0.5, 0.3333, 0.3795], ["N", 0.6667, 0.6667, 0.3795], ["N", 0.8333, 1.0, 0.3795], ["N", 0.6667, 0.1667, 0.3795], ["N", 0.8333, 0.5, 0.3795], ["N", 0.0, 0.8333, 0.3795], ["N", 1.0, 0.3333, 0.3795], ["H", 0.3333, 1.0, 0.3568], ["H", 0.1667, 0.1667, 0.3568], ["H", 0.3333, 0.5, 0.3568], ["H", 0.5, 0.8333, 0.3568], ["H", 0.6667, 0.6667, 0.3568], ["H", 0.6667, 0.1667, 0.3568], ["H", 0.8333, 0.5, 0.3568], ["H", 0.0, 0.8333, 0.3568], ["H", 1.0, 0.3333, 0.3568], ["Ga", 0.9986, 0.4982, 0.0035], ["Ga", 0.1655, 0.8322, 0.0], ["Ga", 0.9997, 0.9979, 0.999], ["Ga", 0.1694, 0.3346, 0.9993], ["Ga", 0.332, 0.6678, 0.0011], ["Ga", 0.33, 0.1623, 0.9986], ["Ga", 0.4992, 0.5035, 0.9996], ["Ga", 0.6665, 0.8349, 0.0002], ["Ga", 0.5034, 0.0025, 0.9993], ["Ga", 0.6656, 0.3351, 0.9986], ["Ga", 0.8321, 0.6653, 1.0], ["Ga", 0.8388, 0.169, 0.9992], ["N", 0.166, 0.6678, 0.015], ["N", 0.3334, 0.9983, 0.0138], ["N", 0.1658, 0.1647, 0.0132], ["N", 0.3343, 0.5013, 0.0146], ["N", 0.5015, 0.8362, 0.0144], ["N", 0.4962, 0.3328, 0.0129], ["N", 0.6677, 0.6684, 0.0141], ["N", 0.8347, 0.0002, 0.0138], ["N", 0.672, 0.1716, 0.0133], ["N", 0.8298, 0.4985, 0.0148], ["N", 0.9983, 0.8322, 0.0141], ["N", 0.0024, 0.3328, 0.0151], ["Ga", 0.1672, 0.6676, 0.0582], ["Ga", 0.3335, 0.9998, 0.0574], ["Ga", 0.1667, 0.1664, 0.0571], ["Ga", 0.3334, 0.4999, 0.0577], ["Ga", 0.5005, 0.8343, 0.0577], ["Ga", 0.4992, 0.3332, 0.057], ["Ga", 0.6669, 0.6671, 0.0576], ["Ga", 0.8338, 0.0002, 0.0575], ["Ga", 0.6679, 0.1678, 0.0571], ["Ga", 0.8319, 0.4995, 0.058], ["Ga", 0.9996, 0.8333, 0.0576], ["Ga", 0.0003, 0.3325, 0.0581], ["N", 0.0, 0.5, 0.0721], ["N", 0.1667, 0.8333, 0.0721], ["N", 0.0, 0.0, 0.0721], ["N", 0.1667, 0.3333, 0.0721], ["N", 0.3333, 0.6667, 0.0721], ["N", 0.3333, 0.1667, 0.0721], ["N", 0.5, 0.5, 0.0721], ["N", 0.6667, 0.8333, 0.0721], ["N", 0.5, 0.0, 0.0721], ["N", 0.6667, 0.3333, 0.0721], ["N", 0.8333, 0.6667, 0.0721], ["N", 0.8333, 0.1667, 0.0721], ["Ga", 0.0, 0.5, 0.1158], ["Ga", 0.1667, 0.8333, 0.1158], ["Ga", 0.0, 0.0, 0.1158], ["Ga", 0.1667, 0.3333, 0.1158], ["Ga", 0.3333, 0.6667, 0.1158], ["Ga", 0.3333, 0.1667, 0.1158], ["Ga", 0.5, 0.5, 0.1158], ["Ga", 0.6667, 0.8333, 0.1158], ["Ga", 0.5, 0.0, 0.1158], ["Ga", 0.6667, 0.3333, 0.1158], ["Ga", 0.8333, 0.6667, 0.1158], ["Ga", 0.8333, 0.1667, 0.1158], ["N", 0.1667, 0.6667, 0.13], ["N", 0.3333, 1.0, 0.13], ["N", 0.1667, 0.1667, 0.13], ["N", 0.3333, 0.5, 0.13], ["N", 0.5, 0.8333, 0.13], ["N", 0.5, 0.3333, 0.13], ["N", 0.6667, 0.6667, 0.13], ["N", 0.8333, 1.0, 0.13], ["N", 0.6667, 0.1667, 0.13], ["N", 0.8333, 0.5, 0.13], ["N", 0.0, 0.8333, 0.13], ["N", 1.0, 0.3333, 0.13], ["Ga", 0.1667, 0.6667, 0.1737], ["Ga", 0.3333, 1.0, 0.1737], ["Ga", 0.1667, 0.1667, 0.1737], ["Ga", 0.3333, 0.5, 0.1737], ["Ga", 0.5, 0.8333, 0.1737], ["Ga", 0.5, 0.3333, 0.1737], ["Ga", 0.6667, 0.6667, 0.1737], ["Ga", 0.8333, 1.0, 0.1737], ["Ga", 0.6667, 0.1667, 0.1737], ["Ga", 0.8333, 0.5, 0.1737], ["Ga", 0.0, 0.8333, 0.1737], ["Ga", 1.0, 0.3333, 0.1737], ["N", 0.0, 0.5, 0.1879], ["N", 0.1667, 0.8333, 0.1879], ["N", 0.0, 0.0, 0.1879], ["N", 0.1667, 0.3333, 0.1879], ["N", 0.3333, 0.6667, 0.1879], ["N", 0.3333, 0.1667, 0.1879], ["N", 0.5, 0.5, 0.1879], ["N", 0.6667, 0.8333, 0.1879], ["N", 0.5, 0.0, 0.1879], ["N", 0.6667, 0.3333, 0.1879], ["N", 0.8333, 0.6667, 0.1879], ["N", 0.8333, 0.1667, 0.1879], ["Ga", 0.0, 0.5, 0.2315], ["Ga", 0.1667, 0.8333, 0.2315], ["Ga", 0.0, 0.0, 0.2315], ["Ga", 0.1667, 0.3333, 0.2315], ["Ga", 0.3333, 0.6667, 0.2315], ["Ga", 0.3333, 0.1667, 0.2315], ["Ga", 0.5, 0.5, 0.2315], ["Ga", 0.6667, 0.8333, 0.2315], ["Ga", 0.5, 0.0, 0.2315], ["Ga", 0.6667, 0.3333, 0.2315], ["Ga", 0.8333, 0.6667, 0.2315], ["Ga", 0.8333, 0.1667, 0.2315], ["N", 0.1667, 0.6667, 0.2458], ["N", 0.3333, 1.0, 0.2458], ["N", 0.1667, 0.1667, 0.2458], ["N", 0.3333, 0.5, 0.2458], ["N", 0.5, 0.8333, 0.2458], ["N", 0.5, 0.3333, 0.2458], ["N", 0.6667, 0.6667, 0.2458], ["N", 0.8333, 1.0, 0.2458], ["N", 0.6667, 0.1667, 0.2458], ["N", 0.8333, 0.5, 0.2458], ["N", 0.0, 0.8333, 0.2458], ["N", 1.0, 0.3333, 0.2458], ["H", 0.3333, 1.0, 0.2685], ["H", 0.1667, 0.1667, 0.2685], ["H", 0.3333, 0.5, 0.2685], ["H", 0.5, 0.8333, 0.2685], ["H", 0.6667, 0.6667, 0.2685], ["H", 0.6667, 0.1667, 0.2685], ["H", 0.8333, 0.5, 0.2685], ["H", 0.0, 0.8333, 0.2685], ["H", 1.0, 0.3333, 0.2685], ["O", 0.8476, 0.1973, 0.6646], ["O", 0.3494, 0.6492, 0.6678], ["O", 0.8614, 0.313, 0.9126], ["Zr", 0.0016, 0.1412, 0.8739], ["O", 0.5805, 0.7112, 0.8358], ["Zr", 0.1146, 0.1507, 0.8053], ["O", 0.8304, 0.7917, 0.8592], ["O", 0.3309, 0.9941, 0.9083], ["Zr", 0.4842, 0.6901, 0.9343], ["O", 0.7965, 0.1737, 0.7732], ["O", 0.3146, 0.1282, 0.9572], ["O", 0.6713, 0.8497, 0.9582], ["Zr", 0.791, 0.1225, 0.8178], ["O", 0.6, 0.5427, 0.7879], ["Zr", 0.3448, 0.0156, 0.6972], ["O", 0.8901, 0.443, 0.7874], ["Zr", 0.4676, 0.8045, 0.8165], ["O", 0.87, 0.2125, 0.8592], ["Zr", 0.7948, 0.0046, 0.7518], ["O", 0.2611, 0.5089, 0.8332], ["Zr", 0.0159, 0.6626, 0.693], ["O", 0.003, 0.0838, 0.7654], ["O", 0.911, 0.0288, 0.8327], ["O", 0.4002, 0.6307, 0.7237], ["O", 0.1771, 0.2048, 0.8482], ["O", 0.3453, 0.682, 0.9608], ["O", 0.1318, 0.5035, 0.7653], ["Zr", 0.532, 0.373, 0.6948], ["O", 0.3898, 0.8803, 0.7219], ["O", 0.8794, 0.1689, 0.9586], ["O", 0.1006, 0.7936, 0.8454], ["O", 0.2174, 0.0428, 0.7281], ["O", 0.9765, 0.4992, 0.6635], ["O", 0.6806, 0.2294, 0.8253], ["Zr", 0.2665, 0.7129, 0.7541], ["Zr", 0.2046, 0.8822, 0.8095], ["Zr", 0.9956, 0.6473, 0.9345], ["O", 0.2966, 0.3277, 0.7864], ["O", 0.3638, 0.5413, 0.8988], ["O", 0.6715, 0.3439, 0.6664], ["Zr", 0.364, 0.2207, 0.7554], ["O", 0.989, 0.981, 0.9568], ["Zr", 0.4246, 0.4917, 0.8142], ["O", 0.2393, 0.7091, 0.8029], ["O", 0.7508, 0.4619, 0.8504], ["O", 0.1465, 0.6433, 0.7179], ["Zr", 0.5908, 0.6572, 0.7506], ["Zr", 0.9392, 0.3506, 0.7481], ["O", 0.5222, 0.5452, 0.9586], ["Zr", 0.0849, 0.4881, 0.8104], ["O", 0.4871, 0.2008, 0.7212], ["Zr", 0.8119, 0.8154, 0.8126], ["O", 0.3471, 0.7631, 0.8578], ["O", 0.9832, 0.0056, 0.664], ["Zr", 0.9157, 0.6687, 0.8627], ["Ga", 0.8359, 0.9966, 0.9427], ["O", 0.4463, 0.4043, 0.8497], ["O", 0.8404, 0.99, 0.9009], ["Zr", 0.4948, 0.1635, 0.9339], ["Zr", 0.2862, 0.4599, 0.6966], ["O", 0.5337, 0.2733, 0.7847], ["Zr", 0.7246, 0.4442, 0.8058], ["Zr", 0.324, 0.3398, 0.8859], ["O", 0.1196, 0.5803, 0.9127], ["Zr", 0.9829, 0.1644, 0.692], ["O", 0.4788, 0.342, 0.9108], ["Zr", 0.6702, 0.8207, 0.8767], ["O", 0.1729, 0.8401, 0.6701], ["O", 0.8387, 0.1645, 0.7205], ["O", 0.2574, 0.0802, 0.788], ["O", 0.7987, 0.8016, 0.7641], ["O", 0.1463, 0.8108, 0.7646], ["O", 0.1513, 0.3149, 0.6647], ["O", 0.863, 0.4291, 0.7176], ["O", 0.8251, 0.6355, 0.9587], ["O", 0.6355, 0.3445, 0.9573], ["Ga", 0.8541, 0.839, 0.6855], ["O", 0.1319, 0.8191, 0.959], ["O", 0.0281, 0.8012, 0.9043], ["O", 0.3696, 0.167, 0.6674], ["O", 0.3774, 0.0261, 0.8397], ["O", 0.5914, 0.161, 0.8919], ["O", 0.9124, 0.9757, 0.7163], ["O", 0.8484, 0.6537, 0.8144], ["O", 0.1732, 0.3493, 0.9591], ["O", 0.0226, 0.5147, 0.8525], ["O", 0.4453, 0.9501, 0.7912], ["O", 0.0169, 0.2795, 0.8071], ["Zr", 0.654, 0.5146, 0.9303], ["O", 0.9502, 0.7689, 0.7176], ["Zr", 0.4463, 0.962, 0.8772], ["Zr", 0.7779, 0.3172, 0.8757], ["O", 0.5228, 0.0412, 0.9595], ["O", 0.6242, 0.5426, 0.7212], ["O", 0.6107, 0.9632, 0.8475], ["O", 0.6314, 0.8472, 0.7294], ["O", 0.9918, 0.4925, 0.9626], ["Zr", 0.0373, 0.372, 0.9351], ["Ga", 0.5022, 0.1234, 0.8087], ["Ga", 0.826, 0.3396, 0.6815], ["O", 0.6779, 0.8305, 0.6696], ["O", 0.4846, 0.9705, 0.6688], ["O", 0.3545, 0.3463, 0.7204], ["O", 0.1563, 0.1351, 0.9027], ["O", 0.096, 0.3428, 0.7179], ["O", 0.5284, 0.8463, 0.9029], ["Zr", 0.0323, 0.9088, 0.7515], ["O", 0.6446, 0.6749, 0.9068], ["O", 0.4431, 0.6675, 0.782], ["O", 0.4547, 0.4638, 0.6669], ["O", 0.6996, 0.9254, 0.7955], ["Zr", 0.1502, 0.9819, 0.9285], ["Zr", 0.2125, 0.569, 0.8755], ["Zr", 0.4962, 0.8134, 0.6943], ["O", 0.8513, 0.6872, 0.6658], ["O", 0.824, 0.5363, 0.9034], ["O", 0.0236, 0.9154, 0.8013], ["O", 0.1177, 0.3439, 0.891]]}, "definitions": "The barrier for holes is the channel's valence edge less the insulator's, and that for electrons is the insulator's conduction edge less the channel's. By our own rule, the glass's valence edge passes over one filled level for every 20 anions, which in oxides usually puts it 0.2 to 0.7 eV under the highest, and with nitrogen can put it further. Its conduction edge passes over up to as many empty levels that are spread over fewer than ten atoms.", "run_times": ["r²SCAN and HSE06 on the channel's crystal (4 atoms): 11 s on 16 vCPUs (Intel Xeon).", "melt, quench and vibrations of the glass with PET-MAD, 6 runs (103 atoms): 2,707 to 3,228 s each on 4 vCPUs (AMD EPYC).", "r²SCAN relaxation of the glass in the DFT code, 6 runs (103 atoms): 132 to 308 s each on 16 vCPUs (AMD EPYC).", "levels of the glass in the DFT code, once with HSE06 and twice with dielectric-dependent PBE0, 6 runs (103 atoms): 269 to 403 s each on 16 vCPUs (AMD EPYC, Intel Xeon).", "melt and quench of the insulator on the channel with PET-MAD, 10 runs (286 atoms): 1,227 to 2,098 s each on 16 vCPUs (AMD EPYC).", "r²SCAN relaxation of the stack in the DFT code, 10 runs (376 atoms): 314 to 930 s each on 16 vCPUs (Intel Xeon)."]}